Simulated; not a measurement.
{"formula": "Ag2PbMgCl6", "space_group": "R3", "property": "relaxed structure and formation energy", "method": {"name": "r²SCAN+rVV10", "program": "dft"}, "notes": ["A learned potential took the relaxation's first steps, and DFT finished it. No distortion of lower symmetry was looked for, except any that an order of spins or orbitals brings, so the crystal may be unstable against one.", "The values with spin–orbit coupling rest on a further run, with no atom moved. All the others leave it out. In our tests on four compounds of Pb, formation energies lay 0.12 eV per atom below measured enthalpies on average without the coupling, and 0.03 below with it.", "The hull is built from a list of measured and predicted phases of these elements, in the same method. Most of those were relaxed by a learned potential and then loosely by DFT, which in a few left the potential's cell as it was.", "In our tests the cohesive energies of 22 transition metals missed by 0.4 eV per atom on average, and a compound carries its elements' errors in proportion.", "Without spin–orbit coupling, which lowers free atoms of Tl, Pb, Bi and Po, the cohesive energy is too high.", "A label such as Ag1 counts that element's sites, in the structure's order.", "The formation energy is relative to fcc Ag, fcc Pb, hcp Mg and Cl₂ molecules.", "Our list of phases has no other structure of this formula, so none was compared.", "r²SCAN+rVV10 puts Cu's and Ag's filled d levels too high, so such a compound's gap is typically 1 to 2 eV too narrow, and can close.", "With spin–orbit coupling a gap in r²SCAN+rVV10 is usually too narrow, so it needn't be nearer the real one than the gap without."], "structure": {"cell": {"a": 6.81, "c": 18.288}, "sites": [["Ag", "3a", 0, 0, 0], ["Ag", "3a", 0, 0, 0.4833], ["Pb", "3a", 0, 0, 0.1943], ["Mg", "3a", 0, 0, 0.6866], ["Cl", "9b", 0.013, 0.7155, 0.6011], ["Cl", "9b", 0.0162, 0.3636, 0.4261]], "relaxed_in": "r²SCAN+rVV10", "before_relaxation": {"source": "a calculated one from the Alexandria database", "space_group": "R3", "cell": {"a": 6.913, "c": 18.626}, "sites": [["Ag", "3a", 0, 0, 0], ["Ag", "3a", 0, 0, 0.4861], ["Pb", "3a", 0, 0, 0.1977], ["Mg", "3a", 0, 0, 0.6912], ["Cl", "9b", 0.0074, 0.714, 0.6063], ["Cl", "9b", 0.0145, 0.3643, 0.4303]]}}, "values": {"formation_energy_eV_per_atom": -1.328, "energy_above_hull_meV_per_atom": 50, "cohesive_energy_eV_per_atom": 3.24, "band_gap_eV": 3.46, "gap_is_direct": false, "least_direct_gap_eV": 3.51, "density_g_per_cm3": 4.48, "volume_Å3_per_atom": 24.48, "magnetic_order": "none", "formation_energy_with_spin_orbit_eV_per_atom": -1.294, "band_gap_with_spin_orbit_eV": 2.94, "least_direct_gap_with_spin_orbit_eV": 2.99, "dimensions_of_bonding": 3, "is_polar": true, "nearest_neighbours_Å": {"Mg–Cl": 2.5, "Ag–Cl": 2.64, "Pb–Cl": 2.83}, "neighbours": {"Ag1": "6 Cl (3 at 2.65 and 3 at 2.85 Å) [AgCl₆ octahedron, angles 78 to 101°]", "Ag2": "6 Cl (3 at 2.64 and 3 at 2.93 Å) [AgCl₆ octahedron, uneven bonds, angles 72 to 105°]", "Pb": "6 Cl (3 at 2.83 and 3 at 2.94 Å) [PbCl₆ octahedron, angles 84 to 99°]", "Mg": "6 Cl (3 at 2.50 and 3 at 2.53 Å) [MgCl₆ octahedron, angles 86 to 94°]", "Cl1": "1 Mg at 2.53 Å, 2 Ag at 2.65 and 2.93 Å and 1 Pb at 2.83 Å", "Cl2": "1 Mg at 2.50 Å, 2 Ag at 2.64 and 2.85 Å and 1 Pb at 2.94 Å"}, "shortest_distances_of_other_pairs_Å": {"Ag–Pb": 3.55, "Ag–Mg": 3.72}, "lowest_mixture_of_other_formulas": [{"formula": "AgCl", "space_group": "Fm-3m", "share_of_atoms": 0.4, "formation_energy_eV_per_atom": -0.673, "structure_is_from": "the Materials Project"}, {"formula": "MgCl2", "space_group": "R-3m", "share_of_atoms": 0.3, "formation_energy_eV_per_atom": -2.229, "structure_is_from": "the Materials Project"}, {"formula": "PbCl2", "space_group": "Pnma", "share_of_atoms": 0.3, "formation_energy_eV_per_atom": -1.464, "structure_is_from": "the Materials Project"}], "energy_above_that_mixture_meV_per_atom": 50}, "notes_on_the_results": {"notes": ["Through its 6 Cl, Ag1 shares a face with 1 Pb, edges with 3 Mg, and corners with 6 Ag (Ag–Cl–Ag 122 to 136°) and 3 Pb. Through its 6 Cl, Ag2 shares a face with 1 Mg, edges with 3 Pb, and corners with 6 Ag (Ag–Cl–Ag 122 to 136°) and 3 Mg. Through its 6 Cl, Pb shares a face with 1 Ag, edges with 3 Ag, and corners with 3 Ag and 6 Mg. Through its 6 Cl, Mg shares a face with 1 Ag, edges with 3 Ag, and corners with 3 Ag and 6 Pb.", "No moments survive from a start with parallel spins.", "The band gap is indirect, from the zone-boundary point k = (0, 0.5, 1) to a point near k = (0, 0, 0.5). The least direct gap lies at Γ. Here k is in the reciprocal axes of the conventional cell."], "on_the_method": {"known_error": "On compounds with a large volume per atom in our tests, it missed measured formation enthalpies by 0.06 eV per atom and volumes by 1.7% on average. Its competing phases and elements may have used any of our builds. Put on one zero, their energies agreed within 0.13 meV per atom in nine of ten, but about one magnetic run in fifty ended in another state."}}, "run_times": {"relaxation_and_ground_state": ["The learned potential PET-MAD, first guess at the structure, which DFT may not use (10 atoms): 9 s on 4 vCPUs (AMD EPYC).", "r²SCAN+rVV10 single point, 2 runs (10 atoms): 5 s (3×3×3 k-mesh) and 11 s (50 k-points, spin-polarised) on 4 vCPUs (Intel Xeon).", "r²SCAN+rVV10 relaxation, 2 runs (10 atoms): 4 s (196 k-points, 2 steps) and 8 s (50 k-points, 6 steps) on 16 vCPUs.", "r²SCAN+rVV10 single point with band energies, 3 runs (10 atoms, 50 k-points): from 7 s (bands at 7 k-points) to 12 s (bands at 42 k-points) on 4 vCPUs (Intel Xeon), summing to 28 s.", "r²SCAN+rVV10+SOC single point with band energies, 2 runs (10 atoms, 3×3×3 k-mesh): 7 s (with a search for the band edges over many further k-points) and 8 s (bands at 9 k-points) on 16 vCPUs (Intel Xeon).", "Together these used 11 vCPU-minutes."]}}